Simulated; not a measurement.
{"formula": "KIn2TiBr6", "space_group": "P-1", "property": "magnetic ground state among collinear orders", "method": {"name": "r²SCAN+U+rVV10 (U = 1.4 eV on Ti)", "program": "dft", "known_error": "On oxides and halides with a U in our tests, it told rightly whether a magnet has a net moment or is an antiferromagnet in 158 of 184, missed measured ordered moments by 0.3 μB on average, and gave an order to 10 of 11 that really have none. Its competing phases and elements may have used any of our builds. Put on one zero, their energies agreed within 0.13 meV per atom in nine of ten, but about one magnetic run in fifty ended in another state."}, "notes": ["The moments are spins alone, and a site's is that within a sphere whose radius is about 0.4 of its atom's shortest bond.", "In our tests on five chlorides and bromides, the gap in r²SCAN with a U was up to 1.5 eV too narrow.", "A U can give moments to a compound with one d electron that really has none, as it does the metal SrVO₃, and VO₂, whose ions really pair.", "With a U, an order of the d orbitals can distort a crystal far more than it really does."], "caution": "Some of these results are doubtful; see the notes after them.", "values": {"magnetic_order": "ferromagnetic", "kind_of_order_is_decided_in_this_method": false, "net_moment_μB_per_formula_unit": 1.0, "magnetisation_T": 0.035, "site_moments_μB": {"Ti": 0.88}, "list_of_orders": [{"order": "spins opposed in all of the Ti–Ti pairs at 7.33 Å, all at 7.34 Å and all at 7.39 Å", "energy_meV_per_magnetic_atom": -0.2}, {"order": "spins opposed in all of the Ti–Ti pairs at 7.33 Å, none at 7.34 Å and all at 7.39 Å", "energy_meV_per_magnetic_atom": -0.1}, {"order": "spins opposed in none of the Ti–Ti pairs at 7.33 Å, none at 7.34 Å and all at 7.39 Å", "energy_meV_per_magnetic_atom": -0.1}, {"order": "spins opposed in all of the Ti–Ti pairs at 7.33 Å, all at 7.34 Å and none at 7.39 Å", "energy_meV_per_magnetic_atom": 0.0}, {"order": "parallel spins", "energy_meV_per_magnetic_atom": 0}]}, "structure": {"cell": {"a": 7.326, "b": 7.343, "c": 7.392, "alpha": 68.54, "beta": 68.27, "gamma": 68.97}, "sites": [["K", "1a", 0, 0, 0], ["In", "2i", 0.2616, 0.2809, 0.2569], ["Ti", "1h", 0.5, 0.5, 0.5], ["Br", "2i", 0.1774, 0.6807, 0.3668], ["Br", "2i", 0.3122, 0.6323, 0.8224], ["Br", "2i", 0.3714, 0.181, 0.6804]], "relaxed_in": "r²SCAN+U+rVV10 (U = 1.4 eV on Ti)", "starting_structure": "a calculated one from the Alexandria database"}, "ground_state": {"method": "r²SCAN+U+rVV10", "program": "dft", "energy_above_hull_meV_per_atom": 38}, "notes_on_the_results": {"notes": ["By their coarse meshes of k-points, the list's energies can be several meV off.", "The crystal's relaxation moved far from the starting structure.", "The crystal's relaxation began in space group R3 with 10 atoms in the primitive cell, and didn't keep that symmetry.", "The magnetic order is undecided, since the lowest states are too close to rank with confidence. One of them has opposed spins and no net moment, and the values are for another. The spins lie 7.3 Å or more apart and hardly couple, so they would be paramagnetic at all but the lowest temperatures.", "No state is clearly lower than this one, of those found from 13 collinear starts. The list's distances and energies, per Ti, are from rougher runs with fewer k-points, on the structure relaxed from parallel spins. With the full k-points, and relaxed only where that promised a gain, the best other state lies 0.2 meV per Ti lower. That is so slight that parallel spins are shown by convention. The gap depends on the order: in r²SCAN+U+rVV10 and on the same k-points, another state, with opposed spins and no net moment, has a gap that is 0.30 eV wider. The list leaves out further states, from 0.0 up.", "The electrons with a U may settle in several states, and this is the lowest that a search found in this cell. The orbitals with a U have less symmetry than the starting structure, and the atoms were free to follow. A run that starts from free atoms' orbitals, with high parallel spins, ends instead in a metal. That lies 37 meV per atom above the lowest state that a search of the orbitals finds, with both on a starting guess that a learned potential had relaxed and DFT hadn't."]}}